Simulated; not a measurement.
{"material": "amorphous Ti₀.₈Be₀.₂O₁.₈ on 4H-SiC", "family": "amorphous insulators on GaN and silicon carbide", "design": {"channel": "4H-SiC", "host": "Ti", "guest": "Be", "share": 0.2, "nitrogen": 0}, "what": "one periodic stack of amorphous Ti₀.₈Be₀.₂O₁.₈ and 4H-SiC(0001), with two interfaces", "formula": "Be7Ti28C120H24O75Si120", "method": "Quenched from the melt with the learned potential PET-MAD, and partly relaxed in r²SCAN with the channel's inner planes held. The barriers use this stack's line-up, HSE06 edges for the channel, and dielectric-dependent PBE0 edges for the vibrating glass. The channel is two mirrored halves, whose backs are capped with hydrogen and face each other across a gap.", "check_against_measurements": {"summary": "Barriers for holes were compared with 18 photoemission values from three groups, mostly of simple oxides on GaN. A change of insulator within one group's values was 0.63 eV off, against 1.03 eV for predicting no change, but among the metal oxides alone it was hardly better than predicting no change. Barriers for electrons failed the same check (1.6 eV off, no better than no change), and oxynitrides, the interface's own dipole and the other properties are unchecked.", "properties": {"barrier for holes": {"bar": "missed, with an error in a change of 0.63 eV, where 0.5 was allowed and predicting no change gives 1.03", "least_change_taken_as_resolved": "0.65 eV"}}, "failed": {"barrier for electrons": "an error in a change of 1.63 eV, against a bar of 0.50 and 1.60 for predicting no change"}}, "known_limit": "Against 12 measured cases on GaN and SiC, ten of this method's conduction edges were within about 0.8 eV, as often high as low. MgO's was about 3 eV too low, and that of an oxide of Al and Ti 1.5 eV too high. So a change in the barrier for electrons between insulators was no better than predicting none.", "caveats": ["By our own rule, a cell is partly crystallised if its cations' strongest Bragg peak is over half a perfect crystal's. Glassy ones have 0.15 to 0.4 of it, and some lie between.", "The hybrid's gaps of these glasses can miss those of real films by about 2 eV either way. Silica's is 9.9 eV against a measured 8.9 (Afanas'ev and Stesmans, 2000), and MgO's barriers on GaN are 2.3 eV for holes and 0.1 for electrons, against a measured 1.2 and 2.8 (Supardan and colleagues, 2019)."], "quench_ps": 14.4, "partly_crystallised": false, "strongest_bragg_peak_of_the_cations": 0.438, "barriers_ev": {"electrons": -0.175, "holes": 1.829}, "r2scan_gap_at_one_k_point_ev": 1.435, "largest_force_left_ev_angstrom": 0.091, "structure_from_learned_potential": {"lattice_angstrom": [[9.228, 5.328, 0.0], [-9.228, 5.328, 0.0], [0.0, 0.0, 44.948]], "sites_fractional": [["Si", 0.9968, 0.5014, 0.6095], ["Si", 0.1602, 0.8297, 0.6097], ["Si", 0.9898, 0.9962, 0.6122], ["Si", 0.1683, 0.3356, 0.6092], ["Si", 0.3267, 0.6652, 0.6102], ["Si", 0.3313, 0.1676, 0.6108], ["Si", 0.4976, 0.501, 0.6094], ["Si", 0.6623, 0.8353, 0.6098], ["Si", 0.4995, 0.0015, 0.6117], ["Si", 0.6628, 0.3344, 0.6089], ["Si", 0.8288, 0.6665, 0.6091], ["Si", 0.8323, 0.1723, 0.6104], ["C", 0.1622, 0.666, 0.595], ["C", 0.3312, 0.9997, 0.5975], ["C", 0.1616, 0.1629, 0.5972], ["C", 0.3329, 0.502, 0.5952], ["C", 0.4958, 0.8344, 0.5965], ["C", 0.4964, 0.3333, 0.5952], ["C", 0.6637, 0.6687, 0.5957], ["C", 0.8298, 0.003, 0.5963], ["C", 0.6639, 0.1676, 0.5959], ["C", 0.8298, 0.5001, 0.5951], ["C", 0.9956, 0.8343, 0.596], ["C", 0.0005, 0.3358, 0.5961], ["Si", 0.1658, 0.6663, 0.5536], ["Si", 0.3333, 0.0, 0.5545], ["Si", 0.1654, 0.1653, 0.5545], ["Si", 0.3334, 0.5005, 0.5537], ["Si", 0.4992, 0.8338, 0.5543], ["Si", 0.4992, 0.3331, 0.5536], ["Si", 0.666, 0.667, 0.5538], ["Si", 0.833, 0.0008, 0.5542], ["Si", 0.666, 0.1664, 0.554], ["Si", 0.8328, 0.5001, 0.5535], ["Si", 0.9992, 0.8338, 0.554], ["Si", 0.0002, 0.3338, 0.5539], ["C", 0.1667, 0.5, 0.5398], ["C", 0.3333, 0.8333, 0.5398], ["C", 0.1667, 1.0, 0.5398], ["C", 0.3333, 0.3333, 0.5398], ["C", 0.5, 0.6667, 0.5398], ["C", 0.5, 0.1667, 0.5398], ["C", 0.6667, 0.5, 0.5398], ["C", 0.8333, 0.8333, 0.5398], ["C", 0.6667, 1.0, 0.5398], ["C", 0.8333, 0.3333, 0.5398], ["C", 0.0, 0.6667, 0.5398], ["C", 0.0, 0.1667, 0.5398], ["Si", 0.1667, 0.5, 0.4976], ["Si", 0.3333, 0.8333, 0.4976], ["Si", 0.1667, 1.0, 0.4976], ["Si", 0.3333, 0.3333, 0.4976], ["Si", 0.5, 0.6667, 0.4976], ["Si", 0.5, 0.1667, 0.4976], ["Si", 0.6667, 0.5, 0.4976], ["Si", 0.8333, 0.8333, 0.4976], ["Si", 0.6667, 1.0, 0.4976], ["Si", 0.8333, 0.3333, 0.4976], ["Si", 0.0, 0.6667, 0.4976], ["Si", 0.0, 0.1667, 0.4976], ["C", 0.1667, 0.6667, 0.4836], ["C", 0.3333, 0.0, 0.4836], ["C", 0.1667, 0.1667, 0.4836], ["C", 0.3333, 0.5, 0.4836], ["C", 0.5, 0.8333, 0.4836], ["C", 0.5, 0.3333, 0.4836], ["C", 0.6667, 0.6667, 0.4836], ["C", 0.8333, 0.0, 0.4836], ["C", 0.6667, 0.1667, 0.4836], ["C", 0.8333, 0.5, 0.4836], ["C", 0.0, 0.8333, 0.4836], ["C", 0.0, 0.3333, 0.4836], ["Si", 0.1667, 0.6667, 0.4416], ["Si", 0.3333, 0.0, 0.4416], ["Si", 0.1667, 0.1667, 0.4416], ["Si", 0.3333, 0.5, 0.4416], ["Si", 0.5, 0.8333, 0.4416], ["Si", 0.5, 0.3333, 0.4416], ["Si", 0.6667, 0.6667, 0.4416], ["Si", 0.8333, 0.0, 0.4416], ["Si", 0.6667, 0.1667, 0.4416], ["Si", 0.8333, 0.5, 0.4416], ["Si", 0.0, 0.8333, 0.4416], ["Si", 0.0, 0.3333, 0.4416], ["C", 1.0, 0.5, 0.4277], ["C", 0.1667, 0.8333, 0.4277], ["C", 0.0, 0.0, 0.4277], ["C", 0.1667, 0.3333, 0.4277], ["C", 0.3333, 0.6667, 0.4277], ["C", 0.3333, 0.1667, 0.4277], ["C", 0.5, 0.5, 0.4277], ["C", 0.6667, 0.8333, 0.4277], ["C", 0.5, 1.0, 0.4277], ["C", 0.6667, 0.3333, 0.4277], ["C", 0.8333, 0.6667, 0.4277], ["C", 0.8333, 0.1667, 0.4277], ["Si", 1.0, 0.5, 0.3856], ["Si", 0.1667, 0.8333, 0.3856], ["Si", 0.0, 0.0, 0.3856], ["Si", 0.1667, 0.3333, 0.3856], ["Si", 0.3333, 0.6667, 0.3856], ["Si", 0.3333, 0.1667, 0.3856], ["Si", 0.5, 0.5, 0.3856], ["Si", 0.6667, 0.8333, 0.3856], ["Si", 0.5, 1.0, 0.3856], ["Si", 0.6667, 0.3333, 0.3856], ["Si", 0.8333, 0.6667, 0.3856], ["Si", 0.8333, 0.1667, 0.3856], ["C", 0.1667, 0.6667, 0.3716], ["C", 0.3333, 0.0, 0.3716], ["C", 0.1667, 0.1667, 0.3716], ["C", 0.3333, 0.5, 0.3716], ["C", 0.5, 0.8333, 0.3716], ["C", 0.5, 0.3333, 0.3716], ["C", 0.6667, 0.6667, 0.3716], ["C", 0.8333, 0.0, 0.3716], ["C", 0.6667, 0.1667, 0.3716], ["C", 0.8333, 0.5, 0.3716], ["C", 0.0, 0.8333, 0.3716], ["C", 0.0, 0.3333, 0.3716], ["H", 0.1667, 0.6667, 0.3478], ["H", 0.3333, 0.0, 0.3478], ["H", 0.1667, 0.1667, 0.3478], ["H", 0.3333, 0.5, 0.3478], ["H", 0.5, 0.8333, 0.3478], ["H", 0.5, 0.3333, 0.3478], ["H", 0.6667, 0.6667, 0.3478], ["H", 0.8333, 0.0, 0.3478], ["H", 0.6667, 0.1667, 0.3478], ["H", 0.8333, 0.5, 0.3478], ["H", 0.0, 0.8333, 0.3478], ["H", 0.0, 0.3333, 0.3478], ["Si", 0.998, 0.503, 0.9991], ["Si", 0.1688, 0.8362, 0.9994], ["Si", 0.0047, 0.9989, 0.9987], ["Si", 0.1743, 0.3382, 0.9986], ["Si", 0.3335, 0.6654, 0.9998], ["Si", 0.3355, 0.1654, 0.9993], ["Si", 0.5023, 0.506, 0.9995], ["Si", 0.6673, 0.8312, 0.9998], ["Si", 0.4968, 0.9985, 0.9991], ["Si", 0.6706, 0.3387, 0.9995], ["Si", 0.8355, 0.6682, 0.0025], ["Si", 0.8351, 0.1679, 0.0071], ["C", 0.1665, 0.6674, 0.0132], ["C", 0.3344, 0.0003, 0.0146], ["C", 0.1682, 0.1681, 0.0126], ["C", 0.3351, 0.5011, 0.0148], ["C", 0.5016, 0.8347, 0.0131], ["C", 0.5014, 0.3355, 0.0127], ["C", 0.6688, 0.6682, 0.0149], ["C", 0.8362, 0.0006, 0.013], ["C", 0.6666, 0.1674, 0.0129], ["C", 0.8341, 0.5011, 0.0153], ["C", 0.0022, 0.8347, 0.0146], ["C", 0.0033, 0.3361, 0.0126], ["Si", 0.1665, 0.6672, 0.0554], ["Si", 0.3331, 0.9996, 0.056], ["Si", 0.1675, 0.167, 0.0552], ["Si", 0.3339, 0.5, 0.056], ["Si", 0.4996, 0.833, 0.0555], ["Si", 0.5001, 0.3341, 0.0553], ["Si", 0.6663, 0.6664, 0.0564], ["Si", 0.8339, 0.9994, 0.0564], ["Si", 0.6658, 0.1667, 0.0564], ["Si", 0.8335, 0.5006, 0.0565], ["Si", 0.0011, 0.8338, 0.0562], ["Si", 0.0015, 0.3347, 0.0562], ["C", 0.1667, 0.5, 0.0699], ["C", 0.3333, 0.8333, 0.0699], ["C", 0.1667, 1.0, 0.0699], ["C", 0.3333, 0.3333, 0.0699], ["C", 0.5, 0.6667, 0.0699], ["C", 0.5, 0.1667, 0.0699], ["C", 0.6667, 0.5, 0.0699], ["C", 0.8333, 0.8333, 0.0699], ["C", 0.6667, 1.0, 0.0699], ["C", 0.8333, 0.3333, 0.0699], ["C", 0.0, 0.6667, 0.0699], ["C", 0.0, 0.1667, 0.0699], ["Si", 0.1667, 0.5, 0.112], ["Si", 0.3333, 0.8333, 0.112], ["Si", 0.1667, 1.0, 0.112], ["Si", 0.3333, 0.3333, 0.112], ["Si", 0.5, 0.6667, 0.112], ["Si", 0.5, 0.1667, 0.112], ["Si", 0.6667, 0.5, 0.112], ["Si", 0.8333, 0.8333, 0.112], ["Si", 0.6667, 1.0, 0.112], ["Si", 0.8333, 0.3333, 0.112], ["Si", 0.0, 0.6667, 0.112], ["Si", 0.0, 0.1667, 0.112], ["C", 0.1667, 0.6667, 0.1261], ["C", 0.3333, 0.0, 0.1261], ["C", 0.1667, 0.1667, 0.1261], ["C", 0.3333, 0.5, 0.1261], ["C", 0.5, 0.8333, 0.1261], ["C", 0.5, 0.3333, 0.1261], ["C", 0.6667, 0.6667, 0.1261], ["C", 0.8333, 0.0, 0.1261], ["C", 0.6667, 0.1667, 0.1261], ["C", 0.8333, 0.5, 0.1261], ["C", 0.0, 0.8333, 0.1261], ["C", 0.0, 0.3333, 0.1261], ["Si", 0.1667, 0.6667, 0.1681], ["Si", 0.3333, 0.0, 0.1681], ["Si", 0.1667, 0.1667, 0.1681], ["Si", 0.3333, 0.5, 0.1681], ["Si", 0.5, 0.8333, 0.1681], ["Si", 0.5, 0.3333, 0.1681], ["Si", 0.6667, 0.6667, 0.1681], ["Si", 0.8333, 0.0, 0.1681], ["Si", 0.6667, 0.1667, 0.1681], ["Si", 0.8333, 0.5, 0.1681], ["Si", 0.0, 0.8333, 0.1681], ["Si", 0.0, 0.3333, 0.1681], ["C", 1.0, 0.5, 0.1819], ["C", 0.1667, 0.8333, 0.1819], ["C", 0.0, 0.0, 0.1819], ["C", 0.1667, 0.3333, 0.1819], ["C", 0.3333, 0.6667, 0.1819], ["C", 0.3333, 0.1667, 0.1819], ["C", 0.5, 0.5, 0.1819], ["C", 0.6667, 0.8333, 0.1819], ["C", 0.5, 1.0, 0.1819], ["C", 0.6667, 0.3333, 0.1819], ["C", 0.8333, 0.6667, 0.1819], ["C", 0.8333, 0.1667, 0.1819], ["Si", 1.0, 0.5, 0.2241], ["Si", 0.1667, 0.8333, 0.2241], ["Si", 0.0, 0.0, 0.2241], ["Si", 0.1667, 0.3333, 0.2241], ["Si", 0.3333, 0.6667, 0.2241], ["Si", 0.3333, 0.1667, 0.2241], ["Si", 0.5, 0.5, 0.2241], ["Si", 0.6667, 0.8333, 0.2241], ["Si", 0.5, 1.0, 0.2241], ["Si", 0.6667, 0.3333, 0.2241], ["Si", 0.8333, 0.6667, 0.2241], ["Si", 0.8333, 0.1667, 0.2241], ["C", 0.1667, 0.6667, 0.2381], ["C", 0.3333, 0.0, 0.2381], ["C", 0.1667, 0.1667, 0.2381], ["C", 0.3333, 0.5, 0.2381], ["C", 0.5, 0.8333, 0.2381], ["C", 0.5, 0.3333, 0.2381], ["C", 0.6667, 0.6667, 0.2381], ["C", 0.8333, 0.0, 0.2381], ["C", 0.6667, 0.1667, 0.2381], ["C", 0.8333, 0.5, 0.2381], ["C", 0.0, 0.8333, 0.2381], ["C", 0.0, 0.3333, 0.2381], ["H", 0.1667, 0.6667, 0.2619], ["H", 0.3333, 0.0, 0.2619], ["H", 0.1667, 0.1667, 0.2619], ["H", 0.3333, 0.5, 0.2619], ["H", 0.5, 0.8333, 0.2619], ["H", 0.5, 0.3333, 0.2619], ["H", 0.6667, 0.6667, 0.2619], ["H", 0.8333, 0.0, 0.2619], ["H", 0.6667, 0.1667, 0.2619], ["H", 0.8333, 0.5, 0.2619], ["H", 0.0, 0.8333, 0.2619], ["H", 0.0, 0.3333, 0.2619], ["O", 0.458, 0.8058, 0.6893], ["Ti", 0.7369, 0.3572, 0.7719], ["O", 0.3777, 0.4085, 0.9128], ["O", 0.6909, 0.3534, 0.9637], ["O", 0.3704, 0.0837, 0.707], ["O", 0.4999, 0.493, 0.6459], ["Ti", 0.9918, 0.8573, 0.7318], ["O", 0.1577, 0.2054, 0.6949], ["O", 0.1744, 0.9583, 0.9123], ["O", 0.6118, 0.4569, 0.8635], ["Be", 0.0077, 0.3912, 0.7353], ["O", 0.9809, 0.5014, 0.6459], ["O", 0.8197, 0.662, 0.6455], ["Ti", 0.3135, 0.5106, 0.9371], ["O", 0.3794, 0.0426, 0.7686], ["O", 0.89, 0.417, 0.7508], ["O", 0.1726, 0.5258, 0.7407], ["O", 0.0797, 0.978, 0.8602], ["O", 0.7362, 0.2171, 0.7954], ["Ti", 0.8258, 0.3295, 0.6732], ["Ti", 0.6666, 0.5183, 0.6741], ["O", 0.5711, 0.3009, 0.7504], ["Ti", 0.6071, 0.5199, 0.8279], ["Ti", 0.1745, 0.6939, 0.9017], ["Ti", 0.5341, 0.8277, 0.7266], ["O", 0.6606, 0.3363, 0.6457], ["O", 0.302, 0.303, 0.751], ["Ti", 0.6547, 0.6883, 0.9356], ["O", 0.8042, 0.9708, 0.8563], ["O", 0.1703, 0.8518, 0.9631], ["O", 0.1339, 0.0175, 0.755], ["O", 0.4922, 0.6552, 0.7437], ["O", 0.956, 0.9759, 0.6484], ["Ti", 0.8448, 0.7082, 0.7932], ["O", 0.6036, 0.9657, 0.7607], ["O", 0.3162, 0.8346, 0.7989], ["O", 0.0071, 0.229, 0.7438], ["O", 0.3299, 0.6527, 0.9641], ["Be", 0.1994, 0.6916, 0.7318], ["O", 0.6688, 0.501, 0.9198], ["O", 0.364, 0.8121, 0.7406], ["O", 0.6597, 0.2041, 0.6931], ["O", 0.3374, 0.1491, 0.9633], ["O", 0.9798, 0.7933, 0.6942], ["Ti", 0.8092, 0.8606, 0.6772], ["Be", 0.429, 0.9184, 0.7683], ["O", 0.3099, 0.6572, 0.6453], ["Ti", 0.9729, 0.0421, 0.8391], ["O", 0.0021, 0.9789, 0.9629], ["Ti", 0.1086, 0.1894, 0.7749], ["Ti", 0.3835, 0.1773, 0.742], ["O", 0.9204, 0.9684, 0.7145], ["O", 0.9085, 0.0556, 0.7965], ["O", 0.6828, 0.8263, 0.9642], ["O", 0.3459, 0.1804, 0.6475], ["Ti", 0.8279, 0.5156, 0.9414], ["O", 0.5037, 0.8394, 0.8693], ["Ti", 0.0047, 0.8501, 0.9347], ["Be", 0.3052, 0.7036, 0.6764], ["O", 0.9744, 0.498, 0.9635], ["Ti", 0.4928, 0.1687, 0.6758], ["O", 0.7396, 0.5026, 0.7988], ["Ti", 0.4962, 0.3591, 0.8971], ["Be", 0.5879, 0.9176, 0.668], ["O", 0.5079, 0.5334, 0.9637], ["Ti", 0.2601, 0.0624, 0.8743], ["Ti", 0.3226, 0.4867, 0.7381], ["O", 0.5117, 0.6981, 0.9169], ["O", 0.7178, 0.9647, 0.6937], ["O", 0.4258, 0.4676, 0.8211], ["O", 0.7219, 0.7168, 0.8196], ["O", 0.1858, 0.136, 0.8094], ["O", 0.5905, 0.9378, 0.8209], ["O", 0.9598, 0.3301, 0.6997], ["O", 0.1673, 0.6776, 0.6956], ["O", 0.1397, 0.8074, 0.6455], ["Ti", 0.3531, 0.0204, 0.938], ["O", 0.337, 0.4821, 0.6986], ["O", 0.4868, 0.0069, 0.9631], ["Ti", 0.2419, 0.3027, 0.8298], ["O", 0.2009, 0.5448, 0.9104], ["O", 0.839, 0.6668, 0.9651], ["O", 0.1651, 0.35, 0.7949], ["O", 0.3324, 0.2518, 0.8644], ["Ti", 0.02, 0.6695, 0.6726], ["Ti", 0.3201, 0.344, 0.6721], ["O", 0.8352, 0.8054, 0.9177], ["O", 0.9914, 0.659, 0.9172], ["O", 0.8354, 0.1967, 0.6464], ["O", 0.1921, 0.3423, 0.645], ["O", 0.4371, 0.1623, 0.9071], ["O", 0.0706, 0.2314, 0.8499], ["O", 0.8264, 0.5037, 0.6886], ["O", 0.367, 0.0107, 0.8501], ["O", 0.1063, 0.7641, 0.7499], ["O", 0.5023, 0.3513, 0.6903], ["Be", 0.4656, 0.8018, 0.9022], ["O", 0.6859, 0.6772, 0.6925], ["Ti", 0.7237, 0.0438, 0.793], ["Ti", 0.1861, 0.8899, 0.7807], ["Ti", 0.3718, 0.8536, 0.8403], ["O", 0.2104, 0.7234, 0.8616], ["O", 0.0283, 0.8226, 0.8058], ["O", 0.5131, 0.0109, 0.6488], ["O", 0.8334, 0.7493, 0.7551], ["Be", 0.6445, 0.9091, 0.8512], ["Ti", 0.9825, 0.1632, 0.705], ["O", 0.6597, 0.8437, 0.6462], ["O", 0.1899, 0.3589, 0.9627], ["O", 0.3504, 0.8433, 0.9148]]}, "structure_after_r2scan": {"lattice_angstrom": [[9.228, 5.328, 0.0], [-9.228, 5.328, 0.0], [0.0, 0.0, 44.948]], "sites_fractional": [["Si", 0.9979, 0.4996, 0.609], ["Si", 0.1609, 0.8281, 0.6094], ["Si", 0.9907, 0.9949, 0.6118], ["Si", 0.1695, 0.334, 0.6089], ["Si", 0.3272, 0.663, 0.6097], ["Si", 0.3325, 0.1658, 0.6104], ["Si", 0.4988, 0.4995, 0.6089], ["Si", 0.6627, 0.8333, 0.6092], ["Si", 0.5003, 0.9991, 0.6114], ["Si", 0.6638, 0.3325, 0.6087], ["Si", 0.83, 0.6651, 0.6088], ["Si", 0.833, 0.1701, 0.6099], ["C", 0.163, 0.6647, 0.5948], ["C", 0.3318, 0.9979, 0.5975], ["C", 0.1624, 0.1614, 0.5972], ["C", 0.3336, 0.5003, 0.5951], ["C", 0.4962, 0.8322, 0.5963], ["C", 0.4974, 0.3319, 0.5952], ["C", 0.6647, 0.6673, 0.5957], ["C", 0.8303, 0.0012, 0.5962], ["C", 0.6645, 0.1658, 0.5959], ["C", 0.8307, 0.4988, 0.5952], ["C", 0.9967, 0.8331, 0.596], ["C", 0.0015, 0.3341, 0.596], ["Si", 0.1658, 0.6661, 0.5535], ["Si", 0.3334, 0.9996, 0.5544], ["Si", 0.1655, 0.1649, 0.5544], ["Si", 0.3336, 0.5002, 0.5535], ["Si", 0.4993, 0.8334, 0.5541], ["Si", 0.4994, 0.3329, 0.5536], ["Si", 0.6661, 0.6667, 0.5537], ["Si", 0.8331, 0.0005, 0.5541], ["Si", 0.666, 0.166, 0.5539], ["Si", 0.8329, 0.4998, 0.5535], ["Si", 0.9993, 0.8336, 0.554], ["Si", 0.0005, 0.3336, 0.5538], ["C", 0.1667, 0.5, 0.5398], ["C", 0.3333, 0.8333, 0.5398], ["C", 0.1667, 1.0, 0.5398], ["C", 0.3333, 0.3333, 0.5398], ["C", 0.5, 0.6667, 0.5398], ["C", 0.5, 0.1667, 0.5398], ["C", 0.6667, 0.5, 0.5398], ["C", 0.8333, 0.8333, 0.5398], ["C", 0.6667, 1.0, 0.5398], ["C", 0.8333, 0.3333, 0.5398], ["C", 0.0, 0.6667, 0.5398], ["C", 0.0, 0.1667, 0.5398], ["Si", 0.1667, 0.5, 0.4976], ["Si", 0.3333, 0.8333, 0.4976], ["Si", 0.1667, 1.0, 0.4976], ["Si", 0.3333, 0.3333, 0.4976], ["Si", 0.5, 0.6667, 0.4976], ["Si", 0.5, 0.1667, 0.4976], ["Si", 0.6667, 0.5, 0.4976], ["Si", 0.8333, 0.8333, 0.4976], ["Si", 0.6667, 1.0, 0.4976], ["Si", 0.8333, 0.3333, 0.4976], ["Si", 0.0, 0.6667, 0.4976], ["Si", 0.0, 0.1667, 0.4976], ["C", 0.1667, 0.6667, 0.4836], ["C", 0.3333, 0.0, 0.4836], ["C", 0.1667, 0.1667, 0.4836], ["C", 0.3333, 0.5, 0.4836], ["C", 0.5, 0.8333, 0.4836], ["C", 0.5, 0.3333, 0.4836], ["C", 0.6667, 0.6667, 0.4836], ["C", 0.8333, 0.0, 0.4836], ["C", 0.6667, 0.1667, 0.4836], ["C", 0.8333, 0.5, 0.4836], ["C", 0.0, 0.8333, 0.4836], ["C", 0.0, 0.3333, 0.4836], ["Si", 0.1667, 0.6667, 0.4416], ["Si", 0.3333, 0.0, 0.4416], ["Si", 0.1667, 0.1667, 0.4416], ["Si", 0.3333, 0.5, 0.4416], ["Si", 0.5, 0.8333, 0.4416], ["Si", 0.5, 0.3333, 0.4416], ["Si", 0.6667, 0.6667, 0.4416], ["Si", 0.8333, 0.0, 0.4416], ["Si", 0.6667, 0.1667, 0.4416], ["Si", 0.8333, 0.5, 0.4416], ["Si", 0.0, 0.8333, 0.4416], ["Si", 0.0, 0.3333, 0.4416], ["C", 1.0, 0.5, 0.4277], ["C", 0.1667, 0.8333, 0.4277], ["C", 0.0, 0.0, 0.4277], ["C", 0.1667, 0.3333, 0.4277], ["C", 0.3333, 0.6667, 0.4277], ["C", 0.3333, 0.1667, 0.4277], ["C", 0.5, 0.5, 0.4277], ["C", 0.6667, 0.8333, 0.4277], ["C", 0.5, 1.0, 0.4277], ["C", 0.6667, 0.3333, 0.4277], ["C", 0.8333, 0.6667, 0.4277], ["C", 0.8333, 0.1667, 0.4277], ["Si", 1.0, 0.5, 0.3856], ["Si", 0.1667, 0.8333, 0.3856], ["Si", 0.0, 0.0, 0.3856], ["Si", 0.1667, 0.3333, 0.3856], ["Si", 0.3333, 0.6667, 0.3856], ["Si", 0.3333, 0.1667, 0.3856], ["Si", 0.5, 0.5, 0.3856], ["Si", 0.6667, 0.8333, 0.3856], ["Si", 0.5, 1.0, 0.3856], ["Si", 0.6667, 0.3333, 0.3856], ["Si", 0.8333, 0.6667, 0.3856], ["Si", 0.8333, 0.1667, 0.3856], ["C", 0.1667, 0.6667, 0.3716], ["C", 0.3333, 0.0, 0.3716], ["C", 0.1667, 0.1667, 0.3716], ["C", 0.3333, 0.5, 0.3716], ["C", 0.5, 0.8333, 0.3716], ["C", 0.5, 0.3333, 0.3716], ["C", 0.6667, 0.6667, 0.3716], ["C", 0.8333, 0.0, 0.3716], ["C", 0.6667, 0.1667, 0.3716], ["C", 0.8333, 0.5, 0.3716], ["C", 0.0, 0.8333, 0.3716], ["C", 0.0, 0.3333, 0.3716], ["H", 0.1667, 0.6667, 0.3478], ["H", 0.3333, 0.0, 0.3478], ["H", 0.1667, 0.1667, 0.3478], ["H", 0.3333, 0.5, 0.3478], ["H", 0.5, 0.8333, 0.3478], ["H", 0.5, 0.3333, 0.3478], ["H", 0.6667, 0.6667, 0.3478], ["H", 0.8333, 0.0, 0.3478], ["H", 0.6667, 0.1667, 0.3478], ["H", 0.8333, 0.5, 0.3478], ["H", 0.0, 0.8333, 0.3478], ["H", 0.0, 0.3333, 0.3478], ["Si", 0.998, 0.5019, 0.9989], ["Si", 0.1688, 0.8354, 0.9994], ["Si", 0.004, 0.9981, 0.9987], ["Si", 0.1738, 0.3367, 0.9987], ["Si", 0.3336, 0.6646, 0.9996], ["Si", 0.3353, 0.1649, 0.9993], ["Si", 0.502, 0.5048, 0.9995], ["Si", 0.6673, 0.8308, 0.9996], ["Si", 0.497, 0.9979, 0.9991], ["Si", 0.6708, 0.3377, 0.9993], ["Si", 0.8356, 0.6676, 0.0023], ["Si", 0.8349, 0.1671, 0.0067], ["C", 0.1669, 0.6668, 0.013], ["C", 0.3344, 0.9998, 0.0146], ["C", 0.1681, 0.1671, 0.0126], ["C", 0.3351, 0.5004, 0.0147], ["C", 0.5015, 0.8338, 0.013], ["C", 0.5016, 0.3348, 0.0125], ["C", 0.6689, 0.6675, 0.0147], ["C", 0.8359, 1.0, 0.013], ["C", 0.6666, 0.1666, 0.013], ["C", 0.8343, 0.5007, 0.0151], ["C", 0.0022, 0.8339, 0.0144], ["C", 0.0032, 0.3352, 0.0126], ["Si", 0.1664, 0.667, 0.0553], ["Si", 0.333, 0.9993, 0.0559], ["Si", 0.1674, 0.1667, 0.0552], ["Si", 0.3339, 0.4998, 0.0559], ["Si", 0.4995, 0.8328, 0.0554], ["Si", 0.5002, 0.334, 0.0552], ["Si", 0.6663, 0.6662, 0.0562], ["Si", 0.8338, 0.9994, 0.0563], ["Si", 0.6658, 0.1665, 0.0563], ["Si", 0.8334, 0.5005, 0.0563], ["Si", 0.001, 0.8336, 0.0561], ["Si", 0.0013, 0.3343, 0.0562], ["C", 0.1667, 0.5, 0.0699], ["C", 0.3333, 0.8333, 0.0699], ["C", 0.1667, 1.0, 0.0699], ["C", 0.3333, 0.3333, 0.0699], ["C", 0.5, 0.6667, 0.0699], ["C", 0.5, 0.1667, 0.0699], ["C", 0.6667, 0.5, 0.0699], ["C", 0.8333, 0.8333, 0.0699], ["C", 0.6667, 1.0, 0.0699], ["C", 0.8333, 0.3333, 0.0699], ["C", 0.0, 0.6667, 0.0699], ["C", 0.0, 0.1667, 0.0699], ["Si", 0.1667, 0.5, 0.112], ["Si", 0.3333, 0.8333, 0.112], ["Si", 0.1667, 1.0, 0.112], ["Si", 0.3333, 0.3333, 0.112], ["Si", 0.5, 0.6667, 0.112], ["Si", 0.5, 0.1667, 0.112], ["Si", 0.6667, 0.5, 0.112], ["Si", 0.8333, 0.8333, 0.112], ["Si", 0.6667, 1.0, 0.112], ["Si", 0.8333, 0.3333, 0.112], ["Si", 0.0, 0.6667, 0.112], ["Si", 0.0, 0.1667, 0.112], ["C", 0.1667, 0.6667, 0.1261], ["C", 0.3333, 0.0, 0.1261], ["C", 0.1667, 0.1667, 0.1261], ["C", 0.3333, 0.5, 0.1261], ["C", 0.5, 0.8333, 0.1261], ["C", 0.5, 0.3333, 0.1261], ["C", 0.6667, 0.6667, 0.1261], ["C", 0.8333, 0.0, 0.1261], ["C", 0.6667, 0.1667, 0.1261], ["C", 0.8333, 0.5, 0.1261], ["C", 0.0, 0.8333, 0.1261], ["C", 0.0, 0.3333, 0.1261], ["Si", 0.1667, 0.6667, 0.1681], ["Si", 0.3333, 0.0, 0.1681], ["Si", 0.1667, 0.1667, 0.1681], ["Si", 0.3333, 0.5, 0.1681], ["Si", 0.5, 0.8333, 0.1681], ["Si", 0.5, 0.3333, 0.1681], ["Si", 0.6667, 0.6667, 0.1681], ["Si", 0.8333, 0.0, 0.1681], ["Si", 0.6667, 0.1667, 0.1681], ["Si", 0.8333, 0.5, 0.1681], ["Si", 0.0, 0.8333, 0.1681], ["Si", 0.0, 0.3333, 0.1681], ["C", 1.0, 0.5, 0.1819], ["C", 0.1667, 0.8333, 0.1819], ["C", 0.0, 0.0, 0.1819], ["C", 0.1667, 0.3333, 0.1819], ["C", 0.3333, 0.6667, 0.1819], ["C", 0.3333, 0.1667, 0.1819], ["C", 0.5, 0.5, 0.1819], ["C", 0.6667, 0.8333, 0.1819], ["C", 0.5, 1.0, 0.1819], ["C", 0.6667, 0.3333, 0.1819], ["C", 0.8333, 0.6667, 0.1819], ["C", 0.8333, 0.1667, 0.1819], ["Si", 1.0, 0.5, 0.2241], ["Si", 0.1667, 0.8333, 0.2241], ["Si", 0.0, 0.0, 0.2241], ["Si", 0.1667, 0.3333, 0.2241], ["Si", 0.3333, 0.6667, 0.2241], ["Si", 0.3333, 0.1667, 0.2241], ["Si", 0.5, 0.5, 0.2241], ["Si", 0.6667, 0.8333, 0.2241], ["Si", 0.5, 1.0, 0.2241], ["Si", 0.6667, 0.3333, 0.2241], ["Si", 0.8333, 0.6667, 0.2241], ["Si", 0.8333, 0.1667, 0.2241], ["C", 0.1667, 0.6667, 0.2381], ["C", 0.3333, 0.0, 0.2381], ["C", 0.1667, 0.1667, 0.2381], ["C", 0.3333, 0.5, 0.2381], ["C", 0.5, 0.8333, 0.2381], ["C", 0.5, 0.3333, 0.2381], ["C", 0.6667, 0.6667, 0.2381], ["C", 0.8333, 0.0, 0.2381], ["C", 0.6667, 0.1667, 0.2381], ["C", 0.8333, 0.5, 0.2381], ["C", 0.0, 0.8333, 0.2381], ["C", 0.0, 0.3333, 0.2381], ["H", 0.1667, 0.6667, 0.2619], ["H", 0.3333, 0.0, 0.2619], ["H", 0.1667, 0.1667, 0.2619], ["H", 0.3333, 0.5, 0.2619], ["H", 0.5, 0.8333, 0.2619], ["H", 0.5, 0.3333, 0.2619], ["H", 0.6667, 0.6667, 0.2619], ["H", 0.8333, 0.0, 0.2619], ["H", 0.6667, 0.1667, 0.2619], ["H", 0.8333, 0.5, 0.2619], ["H", 0.0, 0.8333, 0.2619], ["H", 0.0, 0.3333, 0.2619], ["O", 0.4589, 0.7956, 0.6887], ["Ti", 0.7439, 0.3517, 0.7719], ["O", 0.3791, 0.4063, 0.9127], ["O", 0.6913, 0.3514, 0.9635], ["O", 0.3768, 0.0807, 0.7073], ["O", 0.5027, 0.4908, 0.6456], ["Ti", 0.999, 0.8574, 0.7318], ["O", 0.169, 0.2012, 0.6947], ["O", 0.1719, 0.9594, 0.9124], ["O", 0.6182, 0.4471, 0.8641], ["Be", 0.0154, 0.3861, 0.7347], ["O", 0.9832, 0.4975, 0.6457], ["O", 0.8226, 0.6604, 0.6454], ["Ti", 0.3133, 0.5062, 0.9377], ["O", 0.3892, 0.0335, 0.7686], ["O", 0.8963, 0.4097, 0.7506], ["O", 0.18, 0.5213, 0.74], ["O", 0.0784, 0.9797, 0.8597], ["O", 0.7392, 0.2102, 0.7956], ["Ti", 0.8308, 0.3252, 0.6727], ["Ti", 0.6724, 0.5162, 0.6737], ["O", 0.5786, 0.2945, 0.7505], ["Ti", 0.6204, 0.5152, 0.8285], ["Ti", 0.1723, 0.6854, 0.9018], ["Ti", 0.5409, 0.8223, 0.7254], ["O", 0.6636, 0.3336, 0.6456], ["O", 0.3095, 0.2979, 0.7509], ["Ti", 0.6531, 0.6863, 0.9357], ["O", 0.8073, 0.9872, 0.8568], ["O", 0.1701, 0.8509, 0.963], ["O", 0.1451, 0.0142, 0.7555], ["O", 0.4991, 0.6495, 0.7425], ["O", 0.9573, 0.9752, 0.6483], ["Ti", 0.859, 0.7057, 0.794], ["O", 0.613, 0.9568, 0.7609], ["O", 0.3232, 0.8238, 0.7987], ["O", 0.0193, 0.2271, 0.7435], ["O", 0.3306, 0.6512, 0.9639], ["Be", 0.2068, 0.6867, 0.7311], ["O", 0.6694, 0.5011, 0.92], ["O", 0.3716, 0.8072, 0.7402], ["O", 0.6638, 0.1999, 0.6927], ["O", 0.3361, 0.1487, 0.9632], ["O", 0.9856, 0.7857, 0.6953], ["Ti", 0.8079, 0.8568, 0.6761], ["Be", 0.4388, 0.9092, 0.7683], ["O", 0.3099, 0.6518, 0.6447], ["Ti", 0.9761, 0.0523, 0.8398], ["O", 0.0012, 0.9783, 0.9629], ["Ti", 0.121, 0.1899, 0.7746], ["Ti", 0.3893, 0.1685, 0.7426], ["O", 0.9266, 0.9658, 0.7134], ["O", 0.9156, 0.0557, 0.7974], ["O", 0.6818, 0.8253, 0.964], ["O", 0.3488, 0.1786, 0.6472], ["Ti", 0.8285, 0.5138, 0.9413], ["O", 0.5077, 0.8469, 0.8704], ["Ti", 0.0032, 0.8492, 0.9349], ["Be", 0.3068, 0.6939, 0.6758], ["O", 0.9751, 0.4971, 0.9633], ["Ti", 0.498, 0.1659, 0.6754], ["O", 0.7509, 0.4989, 0.799], ["Ti", 0.4962, 0.3538, 0.8975], ["Be", 0.5878, 0.9117, 0.6677], ["O", 0.5072, 0.5312, 0.9635], ["Ti", 0.2578, 0.058, 0.8742], ["Ti", 0.3298, 0.4816, 0.7369], ["O", 0.5101, 0.6956, 0.9167], ["O", 0.7159, 0.957, 0.6938], ["O", 0.4406, 0.4618, 0.82], ["O", 0.7367, 0.7126, 0.8208], ["O", 0.1949, 0.1384, 0.8097], ["O", 0.5901, 0.9329, 0.821], ["O", 0.9662, 0.3251, 0.6993], ["O", 0.1719, 0.6712, 0.6952], ["O", 0.1409, 0.8041, 0.6454], ["Ti", 0.3498, 0.0175, 0.9387], ["O", 0.3433, 0.4793, 0.6976], ["O", 0.4859, 0.0051, 0.9631], ["Ti", 0.2518, 0.3053, 0.8293], ["O", 0.1985, 0.5369, 0.911], ["O", 0.8398, 0.6665, 0.9648], ["O", 0.175, 0.3507, 0.7945], ["O", 0.3363, 0.2487, 0.8647], ["Ti", 0.0255, 0.6659, 0.6722], ["Ti", 0.3274, 0.3415, 0.6707], ["O", 0.8341, 0.8027, 0.9175], ["O", 0.9914, 0.6577, 0.9169], ["O", 0.8366, 0.1921, 0.6461], ["O", 0.1948, 0.3382, 0.6449], ["O", 0.4371, 0.1578, 0.9075], ["O", 0.0811, 0.2423, 0.8495], ["O", 0.8303, 0.4994, 0.6881], ["O", 0.3591, 0.0015, 0.8494], ["O", 0.1124, 0.757, 0.749], ["O", 0.5089, 0.3485, 0.6897], ["Be", 0.4648, 0.802, 0.9028], ["O", 0.6898, 0.6749, 0.6923], ["Ti", 0.7278, 0.0374, 0.7936], ["Ti", 0.1953, 0.8793, 0.7799], ["Ti", 0.3717, 0.8471, 0.8404], ["O", 0.2118, 0.7127, 0.8617], ["O", 0.043, 0.8147, 0.8063], ["O", 0.5142, 0.0063, 0.6487], ["O", 0.844, 0.7539, 0.7567], ["Be", 0.6467, 0.9181, 0.852], ["Ti", 0.9951, 0.1619, 0.7043], ["O", 0.66, 0.8395, 0.6459], ["O", 0.1891, 0.355, 0.9627], ["O", 0.345, 0.8376, 0.9149]]}, "definitions": "The barrier for holes is the channel's valence edge less the insulator's, and that for electrons is the insulator's conduction edge less the channel's. By our own rule, the glass's valence edge passes over one filled level for every 20 anions, which in oxides usually puts it 0.2 to 0.7 eV under the highest, and with nitrogen can put it further. Its conduction edge passes over up to as many empty levels that are spread over fewer than ten atoms.", "run_times": ["r²SCAN and HSE06 on the channel's crystal (8 atoms): 8 s on 16 vCPUs (Intel Xeon).", "melt, quench and vibrations of the glass with PET-MAD, 6 runs (112 atoms): 3,502 to 3,728 s each on 4 vCPUs (AMD EPYC).", "r²SCAN relaxation of the glass in the DFT code, 6 runs (112 atoms): 191 to 747 s each on 16 vCPUs (AMD EPYC).", "levels of the glass in the DFT code, once with HSE06 and twice with dielectric-dependent PBE0, 6 runs (112 atoms): 295 to 376 s each on 16 vCPUs (AMD EPYC).", "melt and quench of the insulator on the channel with PET-MAD, 10 runs (278 atoms): 843 to 2,107 s each on 16 vCPUs (AMD EPYC, Intel Xeon).", "r²SCAN relaxation of the stack in the DFT code, 10 runs (374 atoms): 206 to 611 s each on 16 vCPUs (AMD EPYC, Intel Xeon)."]}